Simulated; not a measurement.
{"material": "amorphous SiO₂/largely crystalline HfO₂ with an oxide layer of 75% Ge and 25% Ta", "family": "dipole layers between amorphous silica and largely crystalline hafnia", "design": {"dopant": "Ta", "codopant": "Ge", "share": 75}, "added_cations_1e14_per_cm2": {"Ge": 5.44, "Ta": 1.81}, "method": "Learned potentials made this structure. NEP89 quenched the two films, and PET-MAD relaxed them, and then, with every mass set to 25 u, melted the middle of the stack at 5000 K, held it at 3200 K for 4.5 ps, cooled it to 1400 K in 9 ps and then to 100 K, and relaxed it. r²SCAN at 500 eV (PAW, Γ point, dipole correction) then relaxed it for up to 12 steps, towards 0.12 eV/Å. Atoms tagged 0 stayed where the potentials put them, and those tagged 2 moved as one body. The undoped stacks' and crystalline oxides' values were calculated beforehand in the DFT code, with the same PAW files. A threshold shift is the vacuum step of a blank, which is the same stack with a layer of HfO₂, less this stack's.", "check_against_measurements": "This method missed its check: for six elements, differences between mean shifts were 0.32 V off, where 0.25 was allowed and predicting no change gives 0.44. That supports a large change's direction, and not its size. The other quantities are unchecked. No measured shift was compared for Ge.", "limits": "There is no silicon channel, gate metal or fixed charge, and the layer was put at the interface by hand. The potentials have no explicit long-range electrostatics. PET-MAD's energies favour large dipoles more than r²SCAN's do, so it probably exaggerates differences between layers. The slab's free faces can set its gap. The melt's height is fixed by an assumed volume for each oxide, which the added thickness mostly repeats.", "note": "This is one small glass. Its step scatters from glass to glass by 0.6 to 1.2 V, depending on the layer, so only the mean of many is a prediction. A state's shares are as the DFT code divides it among the atoms, and another division would give other shares.", "zero_of_the_shifts": "The blank only adds HfO₂ to HfO₂, which should shift nothing, yet its vacuum step lies 0.26 ± 0.05 V from that of the stack with no layer, for an unknown cause. So the zero of these shifts is unsure by about that much, and those from the blank were mostly more negative than the measured ones. This layer's mean shift is negative from the blank and positive from the stack with no layer, so the calculation doesn't show which way it moves a threshold.", "threshold_shift_of_all_cells_V": {"mean": -0.209, "standard_error": 0.072, "cells": 126, "mean_from_the_stack_with_no_layer": 0.06}, "r2SCAN": {"vacuum_step_hafnia_less_silica_eV": -1.8, "slab_gap_eV": 3.522, "highest_filled_state_shares": {"O": 0.96, "Si": 0.0, "Hf": 0.03, "Ge": 0.01, "Ta": 0.0}, "lowest_empty_state_shares": {"O": 0.35, "Si": 0.0, "Hf": 0.08, "Ge": 0.01, "Ta": 0.56}, "threshold_shift_V": 0.784, "largest_force_left_eV_per_angstrom": 0.113, "dopants": {"Ge": {"effective_coordination_number": 4.13, "oxygen_bond_angstrom": 1.759, "share_of_its_oxygens_on_Si": 0.52, "share_of_its_oxygens_on_Hf": 0.26}, "Ta": {"effective_coordination_number": 5.65, "oxygen_bond_angstrom": 1.986, "share_of_its_oxygens_on_Si": 0.08, "share_of_its_oxygens_on_Hf": 0.77}}, "Si_O_Si_bridges": 39, "oxygens_on_one_Si": 18, "O_O_bonds": 0}, "structure_from_the_learned_potentials": {"cell_angstrom": [10.5, 10.5, 30.0], "elements": "O Si O O O Si Si Si Si O O Si O O O O Si O O O O O O Si O Si O O O O O Si O O O O Si O O Si O O Si O Si Si O O O Si Si Si Si O Si Si O Si O O O Si Si O O O O O O O O O O Hf O O O Hf Hf Hf O O O Hf O O O O Hf Hf Hf Hf O Hf Hf O O O O O Hf Hf O O O Hf Hf Hf O O O O O O O Hf O O O O O O O Hf O O Hf Hf Hf O O Hf O O O O Hf O O O O O O Hf Ge Ge O O Ge O O O O O O Ge O Ge O O O Ge O O O O Ta O Ta", "tags": "1001110111111100000110001101011101111010101110000101000111010000011100012222111221212111111121221122212122212222111211122112121221112211221122121111111111111111111111111", "positions_angstrom": [[3.866, 8.516, 11.683], [4.524, 10.298, 6.134], [1.972, 4.996, 6.68], [3.047, 10.285, 10.074], [1.129, 4.395, 13.263], [4.685, 2.538, 11.915], [3.104, 3.962, 7.251], [3.634, 8.649, 15.413], [5.464, 8.722, 11.279], [8.882, 8.817, 12.133], [7.334, 7.661, 14.187], [10.474, 5.53, 17.603], [3.643, 3.602, 12.574], [10.029, 4.302, 11.117], [4.598, 0.019, 7.772], [3.506, 0.895, 5.471], [0.924, 6.164, 7.146], [7.426, 4.479, 6.528], [9.435, 8.549, 8.844], [1.152, 8.355, 10.581], [6.439, 9.867, 11.894], [1.912, 10.171, 7.076], [0.801, 6.593, 8.715], [9.848, 1.529, 6.479], [1.836, 10.017, 12.441], [5.976, 6.755, 14.435], [3.828, 8.836, 5.91], [8.381, 0.903, 12.619], [4.62, 3.964, 6.584], [4.873, 5.334, 10.754], [7.485, 5.071, 11.118], [10.489, 7.607, 9.671], [3.237, 8.404, 8.429], [4.252, 1.069, 12.44], [5.868, 5.652, 13.233], [3.512, 9.379, 19.049], [2.426, 9.223, 11.165], [7.57, 10.186, 7.728], [9.424, 5.997, 13.074], [2.565, 8.672, 6.955], [9.013, 6.096, 17.21], [9.697, 3.078, 6.885], [10.1, 4.558, 12.73], [6.312, 7.38, 11.442], [6.141, 5.795, 11.641], [2.15, 1.126, 6.354], [9.974, 0.565, 7.792], [9.91, 5.659, 6.762], [6.497, 2.114, 7.115], [4.676, 4.226, 9.604], [7.138, 0.727, 6.544], [8.046, 10.139, 11.665], [8.919, 4.444, 7.233], [8.658, 4.427, 8.852], [4.135, 9.626, 9.057], [8.889, 5.121, 10.3], [5.472, 9.08, 9.706], [2.452, 3.529, 13.671], [6.092, 4.233, 8.73], [9.13, 3.429, 13.343], [2.488, 2.455, 7.25], [8.942, 10.105, 8.61], [6.124, 3.7, 7.186], [1.508, 7.546, 6.472], [8.492, 1.073, 5.699], [3.125, 3.994, 15.066], [8.519, 0.048, 10.144], [9.406, 6.652, 10.389], [3.309, 4.565, 8.716], [6.03, 0.002, 5.598], [0.724, 1.404, 5.622], [4.521, 2.759, 10.304], [3.61, 2.741, 22.711], [5.36, 3.857, 22.992], [0.113, 5.267, 22.51], [5.353, 5.228, 24.461], [7.098, 4.292, 19.155], [5.166, 8.102, 19.211], [8.972, 7.929, 18.744], [7.113, 1.274, 24.102], [7.11, 0.018, 22.52], [8.008, 9.061, 20.104], [1.859, 10.478, 24.474], [7.038, 5.723, 20.508], [7.107, 7.991, 22.703], [10.39, 4.398, 18.791], [1.812, 6.847, 20.708], [7.196, 1.731, 18.701], [2.526, 3.807, 16.893], [5.362, 2.955, 19.039], [0.228, 5.517, 20.501], [3.501, 5.435, 20.356], [3.598, 5.268, 22.51], [7.175, 5.121, 17.228], [8.863, 3.856, 22.995], [8.856, 5.231, 24.462], [5.277, 6.701, 20.664], [5.329, 1.512, 20.543], [8.865, 10.478, 24.472], [5.36, 10.479, 24.475], [5.357, 9.109, 23.002], [3.613, 0.4, 20.425], [3.607, 0.017, 22.518], [3.686, 4.17, 18.611], [0.112, 2.741, 22.713], [3.603, 6.519, 24.096], [1.86, 3.858, 22.999], [8.888, 2.88, 19.267], [0.112, 0.019, 22.514], [0.106, 7.993, 22.706], [5.364, 2.421, 24.521], [1.852, 7.672, 24.525], [5.321, 9.372, 20.884], [5.215, 4.175, 20.794], [6.111, 0.675, 16.194], [3.611, 1.272, 24.102], [9.79, 8.65, 17.05], [1.205, 10.14, 18.328], [1.085, 5.117, 16.563], [1.863, 2.421, 24.529], [5.358, 7.669, 24.524], [1.859, 4.293, 20.855], [8.992, 4.053, 20.923], [7.105, 6.522, 24.091], [1.973, 1.443, 20.53], [7.103, 5.267, 22.506], [7.035, 0.252, 20.303], [8.858, 9.109, 22.998], [0.112, 1.27, 24.102], [8.877, 1.208, 20.614], [5.986, 3.389, 17.078], [0.326, 0.372, 20.258], [7.114, 2.742, 22.708], [8.853, 7.671, 24.522], [8.535, 3.53, 17.18], [10.363, 1.654, 18.705], [1.856, 9.109, 22.999], [3.606, 7.992, 22.711], [3.411, 6.967, 18.863], [0.514, 6.789, 18.551], [1.857, 5.229, 24.472], [8.861, 2.422, 24.528], [6.174, 9.801, 18.538], [0.106, 6.523, 24.095], [2.866, 0.547, 13.404], [0.418, 0.867, 17.124], [9.103, 1.012, 16.589], [7.224, 2.517, 14.75], [7.729, 2.433, 13.103], [6.162, 5.973, 15.817], [4.196, 1.323, 18.233], [6.27, 2.821, 12.208], [10.447, 8.796, 19.871], [4.587, 7.638, 14.542], [2.153, 8.086, 15.861], [0.477, 8.793, 15.766], [2.0, 9.422, 20.909], [5.058, 0.035, 17.378], [10.327, 8.086, 14.341], [3.541, 10.1, 14.692], [8.899, 6.523, 20.284], [8.928, 7.636, 13.434], [1.972, 1.97, 13.807], [4.5, 8.956, 16.78], [1.544, 2.207, 16.833], [6.851, 6.876, 18.569], [1.856, 8.303, 19.318], [0.818, 10.483, 15.62], [7.498, 1.976, 16.494]]}, "structure_after_r2SCAN": {"cell_angstrom": [10.5, 10.5, 30.0], "elements": "O Si O O O Si Si Si Si O O Si O O O O Si O O O O O O Si O Si O O O O O Si O O O O Si O O Si O O Si O Si Si O O O Si Si Si Si O Si Si O Si O O O Si Si O O O O O O O O O O Hf O O O Hf Hf Hf O O O Hf O O O O Hf Hf Hf Hf O Hf Hf O O O O O Hf Hf O O O Hf Hf Hf O O O O O O O Hf O O O O O O O Hf O O Hf Hf Hf O O Hf O O O O Hf O O O O O O Hf Ge Ge O O Ge O O O O O O Ge O Ge O O O Ge O O O O Ta O Ta", "tags": "1001110111111100000110001101011101111010101110000101000111010000011100012222111221212111111121221122212122212222111211122112121221112211221122121111111111111111111111111", "positions_angstrom": [[3.854, 8.558, 11.71], [4.524, 10.298, 6.134], [1.972, 4.996, 6.68], [3.037, 10.286, 10.062], [0.978, 4.268, 13.422], [4.6, 2.573, 12.059], [3.104, 3.962, 7.251], [3.534, 8.54, 15.48], [5.454, 8.766, 11.31], [8.821, 8.851, 12.171], [7.296, 7.632, 14.27], [10.399, 5.314, 17.959], [3.512, 3.577, 12.742], [9.915, 4.267, 11.236], [4.598, 0.019, 7.772], [3.506, 0.895, 5.471], [0.924, 6.164, 7.146], [7.426, 4.479, 6.528], [9.435, 8.549, 8.844], [1.145, 8.347, 10.574], [6.423, 9.938, 11.889], [1.912, 10.171, 7.076], [0.801, 6.593, 8.715], [9.848, 1.529, 6.479], [1.779, 10.023, 12.411], [5.998, 6.663, 14.556], [3.828, 8.836, 5.91], [8.381, 1.003, 12.564], [4.62, 3.964, 6.584], [4.854, 5.389, 10.766], [7.437, 5.107, 11.129], [10.481, 7.598, 9.672], [3.237, 8.404, 8.429], [4.178, 1.068, 12.492], [5.845, 5.648, 13.28], [3.4, 9.172, 19.391], [2.407, 9.23, 11.155], [7.57, 10.186, 7.728], [9.521, 6.11, 13.136], [2.565, 8.672, 6.955], [8.929, 5.87, 17.574], [9.697, 3.078, 6.885], [9.984, 4.576, 12.844], [6.289, 7.424, 11.527], [6.108, 5.836, 11.688], [2.15, 1.126, 6.354], [9.974, 0.565, 7.792], [9.91, 5.659, 6.762], [6.497, 2.114, 7.115], [4.679, 4.251, 9.633], [7.138, 0.727, 6.544], [8.036, 10.19, 11.668], [8.919, 4.444, 7.233], [8.658, 4.427, 8.852], [4.135, 9.626, 9.057], [8.854, 5.106, 10.326], [5.46, 9.072, 9.723], [2.317, 3.429, 13.839], [6.092, 4.233, 8.73], [8.86, 3.622, 13.517], [2.488, 2.455, 7.25], [8.942, 10.105, 8.61], [6.124, 3.7, 7.186], [1.508, 7.546, 6.472], [8.492, 1.073, 5.699], [2.95, 3.849, 15.274], [8.525, 0.05, 10.143], [9.415, 6.624, 10.392], [3.309, 4.565, 8.716], [6.03, 0.002, 5.598], [0.724, 1.404, 5.622], [4.529, 2.838, 10.444], [3.501, 2.543, 23.057], [5.251, 3.66, 23.338], [0.004, 5.07, 22.856], [5.244, 5.031, 24.807], [6.999, 4.073, 19.444], [5.084, 7.898, 19.581], [8.907, 7.713, 19.01], [7.004, 1.077, 24.448], [7.002, -0.18, 22.866], [7.795, 8.834, 20.242], [1.75, 10.281, 24.82], [6.947, 5.484, 20.823], [6.999, 7.794, 23.048], [10.259, 4.188, 19.139], [1.701, 6.653, 21.073], [7.082, 1.526, 18.995], [2.491, 3.611, 17.147], [5.258, 2.771, 19.323], [0.121, 5.314, 20.843], [3.408, 5.226, 20.693], [3.49, 5.071, 22.856], [7.058, 4.941, 17.47], [8.755, 3.659, 23.341], [8.748, 5.033, 24.808], [5.208, 6.498, 21.034], [5.213, 1.316, 20.835], [8.757, 10.281, 24.818], [5.252, 10.282, 24.821], [5.249, 8.912, 23.348], [3.501, 0.203, 20.768], [3.498, -0.181, 22.864], [3.601, 4.006, 18.92], [0.004, 2.544, 23.059], [3.495, 6.322, 24.442], [1.752, 3.661, 23.344], [8.752, 2.68, 19.585], [0.003, -0.179, 22.86], [-0.002, 7.795, 23.052], [5.255, 2.224, 24.867], [1.744, 7.474, 24.871], [5.216, 9.192, 21.233], [5.116, 3.967, 21.116], [5.98, 0.534, 16.512], [3.503, 1.074, 24.448], [9.824, 8.363, 17.304], [1.107, 9.965, 18.719], [1.048, 4.934, 16.946], [1.754, 2.223, 24.875], [5.249, 7.471, 24.87], [1.756, 4.102, 21.194], [8.846, 3.854, 21.26], [6.996, 6.324, 24.437], [1.86, 1.233, 20.912], [6.994, 5.07, 22.852], [6.9, 0.05, 20.586], [8.75, 8.912, 23.344], [0.004, 1.072, 24.448], [8.736, 0.983, 20.939], [5.87, 3.227, 17.337], [0.209, 0.179, 20.606], [7.006, 2.545, 23.054], [8.745, 7.474, 24.868], [8.413, 3.322, 17.459], [10.264, 1.475, 19.067], [1.747, 8.912, 23.345], [3.497, 7.794, 23.057], [3.326, 6.778, 19.236], [0.429, 6.562, 18.929], [1.748, 5.032, 24.818], [8.753, 2.224, 24.874], [5.939, 9.621, 18.811], [-0.003, 6.326, 24.441], [2.815, 0.475, 13.436], [0.355, 0.688, 17.502], [9.028, 0.774, 16.959], [7.322, 2.154, 14.958], [7.652, 2.404, 13.274], [6.308, 5.796, 15.882], [4.045, 1.182, 18.521], [6.151, 2.849, 12.496], [10.304, 8.6, 20.204], [4.606, 7.512, 14.778], [2.054, 7.894, 15.79], [0.422, 8.66, 15.966], [1.879, 9.222, 21.262], [4.862, -0.116, 17.642], [10.125, 8.359, 14.469], [3.475, 9.933, 14.652], [8.783, 6.33, 20.578], [8.875, 7.697, 13.496], [1.9, 1.85, 13.95], [4.178, 8.933, 16.938], [1.434, 2.072, 17.196], [6.674, 6.614, 18.833], [1.751, 8.105, 19.689], [0.849, 10.338, 16.027], [7.44, 1.751, 16.756]]}, "run_times": ["melt and quench of 2 cells with the learned potential PET-MAD, 64 runs (169 atoms): 2,138 to 6,758 s each on 4 vCPUs (AMD EPYC, Intel Xeon).", "r²SCAN relaxation, 127 runs (169 atoms): 109 to 902 s each on 16 vCPUs (AMD EPYC, Intel Xeon).", "HSE06 single point, 4 runs (169 atoms): 449 to 876 s each on 16 vCPUs (AMD EPYC, Intel Xeon)."]}